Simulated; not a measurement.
{"formula": "Nb2MnFe", "space_group": "Fm-3m", "property": "Bader charges", "method": {"name": "r²SCAN, with Bader's analysis of the density", "program": "our DFT code", "known_error": "In our tests on over 100 crystals, our DFT code's and VASP's mean charges of an element differed by 0.01 e in the median, and by about 0.3 e at most, in perchlorates, where our DFT code's match a calculation with all the electrons."}, "notes": ["A Bader charge is not an oxidation state: in a salt it's usually smaller, and in an alloy it also counts how the atoms share the space.", "Our own script averages the atoms' charges, and gives any maximum of the density on a bond between two like atoms of a non-metal or metalloid to those atoms.", "Electrons between the atoms, as in an electride, count as an atom's unless the density has a maximum there.", "The remaining notes are on the crystal's structure and ground state.", "r²SCAN puts the magnetic metals Cr, Fe and Co too low in energy beside many of their compounds, so one that has been made can seem unstable, most of all where that element is among its competing phases.", "r²SCAN can give a metal moments that are too large, or that the real one lacks, and can choose the wrong order."], "values": {"mean_charges_e": {"Nb": 0.74, "Mn": -0.74, "Fe": -0.73}, "mean_basin_volumes_Å3": {"Nb": 14.4, "Mn": 14.5, "Fe": 14.1}}, "structure": {"cell": {"a": 6.125}, "sites": [["Nb", "8c", 0.25, 0.25, 0.25], ["Mn", "4a", 0, 0, 0], ["Fe", "4b", 0.5, 0.5, 0.5]], "relaxed_in": "r²SCAN", "starting_structure": "a calculated one from the Alexandria database"}, "ground_state": {"method": "r²SCAN", "program": "our DFT code", "energy_above_hull_meV_per_atom": 102, "magnetic_order": "antiferromagnetic"}, "run_times": {"this_property": ["Our DFT code, r²SCAN single point with Bader charges (8 atoms, 2,048 k-points, spin-polarised): 71 s on 16 vCPUs (AMD EPYC)."]}}